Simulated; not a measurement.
{"formula": "SrRhPdGe2", "space_group": "I-4m2", "property": "Bader charges", "method": {"name": "r²SCAN, with Bader's analysis of the density", "program": "our DFT code", "known_error": "In our tests on over 100 crystals, our DFT code's and VASP's mean charges of an element differed by 0.01 e in the median, and by about 0.3 e at most, in perchlorates, where our DFT code's match a calculation with all the electrons."}, "notes": ["A Bader charge is not an oxidation state: in a salt it's usually smaller, and in an alloy it also counts how the atoms share the space.", "Our own script averages the atoms' charges, and gives any maximum of the density on a bond between two like atoms of a non-metal or metalloid to those atoms.", "Electrons between the atoms, as in an electride, count as an atom's unless the density has a maximum there."], "values": {"mean_charges_e": {"Sr": 1.41, "Rh": -0.61, "Pd": -0.56, "Ge": -0.12}, "mean_basin_volumes_Å3": {"Sr": 18.0, "Rh": 20.5, "Pd": 19.9, "Ge": 19.4}}, "structure": {"cell": {"a": 4.284, "c": 10.584}, "sites": [["Sr", "2a", 0, 0, 0], ["Rh", "2c", 0, 0.5, 0.25], ["Pd", "2d", 0, 0.5, 0.75], ["Ge", "4e", 0, 0, 0.3697]], "relaxed_in": "r²SCAN", "starting_structure": "a calculated one from the Open Quantum Materials Database"}, "ground_state": {"method": "r²SCAN", "program": "our DFT code", "energy_above_hull_meV_per_atom": 43, "magnetic_order": "none"}, "run_times": {"this_property": ["Our DFT code, r²SCAN single point with Bader charges (5 atoms, 864 k-points): 38 s on 4 vCPUs (Intel Xeon)."]}}